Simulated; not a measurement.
{"formula": "Ca3Ga2O6", "space_group": "I4/mmm", "property": "large polarons", "method": {"name": "r²SCAN, by Fröhlich's model and Feynman's solution of it, from the band masses, the Born charges and the vibrations at Γ", "program": "dft", "known_error": "In our tests on six simple semiconductors and halides, the electrons' coupling lay within 20% of the value that follows from measurements in five (listed by Devreese, arXiv:cond-mat/0004497) and was half of it in CuCl (whose measured phonon we took from memory), and holes, edges of d or f bands and compounds of Pb, Bi or Po weren't tested."}, "notes": ["Masses are in electron masses, at the polar phonons' energy from each band edge, and α is the Fröhlich coupling. The model leaves out short-range forces, which can trap a carrier whatever its α.", "Here k is in the reciprocal vectors of the cell that is given.", "The remaining notes are on the crystal's structure and ground state.", "The gap in r²SCAN is typically 20 to 30% too narrow, by our tests."], "caution": "Some of these results are doubtful; see the notes after them.", "values": {"electron_frohlich_coupling": 2.52, "electron_polaron_binding_meV": 144, "electron_polaron_mass_m_e": 0.72, "hole_frohlich_coupling": 4.58, "hole_polaron_binding_meV": 272, "hole_polaron_mass_m_e": null, "mean_longitudinal_polar_phonon_meV": 55}, "structure": {"cell": {"a": 3.766, "c": 18.958}, "sites": [["Ca", "2a", 0, 0, 0], ["Ca", "4e", 0, 0, 0.1821], ["Ga", "4e", 0, 0, 0.3977], ["O", "4e", 0, 0, 0.2999], ["O", "8g", 0, 0.5, 0.0818]], "relaxed_in": "r²SCAN", "starting_structure": "a calculated one from the Open Quantum Materials Database"}, "ground_state": {"method": "r²SCAN", "program": "dft", "energy_above_hull_meV_per_atom": 68, "magnetic_order": "none"}, "notes_on_the_results": {"notes": ["ε∞ is 3.72 and ε₀ is 33.2, and 1/ε∞ − 1/ε₀, as a mean over directions, is 0.236. The longitudinal polar modes that screen most lie between 23 and 93 meV. One mean stands for them only roughly.", "Electrons, at Γ: the conductivity mass is 0.41, and α uses ⟨√m⟩² = 0.44. Summed over the polar modes, α is 2.52, and with a mean phonon of 55 meV the length √(ħ/2mω) is 12.5 Å. The polaron is bound by 144 meV, and its mass is 0.72.", "Holes, at the zone-boundary point k = (0.5, 0.5, 0.5): the conductivity mass is 1.2, and α uses ⟨√m⟩² = 1.5. Summed over the polar modes, α is 4.58, and with a mean phonon of 55 meV the length √(ħ/2mω) is 6.8 Å. The polaron is bound by 272 meV, and its mass is 12. With the band's anisotropy, the coupling is taken to add to the polaron's mass as α = 6.49 would in a round band. By direction and band, the masses run from about 0.73 to 9.8 or more, so one mass stands for them only roughly. The polaron's mass counts as no value, since at so strong a coupling it rises steeply with any error in α, and the carrier may trap itself."]}, "run_times": {"this_property": ["r²SCAN DFPT Γ-point phonons, permittivity and Born charges with their ground state (11 atoms, 72 k-points, further k-points of its own for the field's response): 28 s on 4 vCPUs (AMD EPYC 9R45).", "r²SCAN single point with band energies, 2 runs (11 atoms, 72 k-points, bands at 49 k-points): 10 to 11 s each on 4 vCPUs (AMD EPYC).", "Together these used 3.3 vCPU-minutes."]}}